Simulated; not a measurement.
{"formula": "Sb2O2(CO3)", "space_group": "Cm", "property": "band gap under pressure", "method": {"name": "r²SCAN+rVV10, from cells of slightly less and more volume with the shape and atoms relaxed, at 0 K", "program": "dft", "known_error": "In our tests of r²SCAN on nine mostly stiff crystals without moments, the gap's dE/d ln V was on average 1.0 eV from the measured one and its dE/dP 7 meV per GPa, though a soft crystal's error per GPa can be many times that."}, "notes": ["Its molecules, chains or layers are only weakly bound to one another, so the modulus, and any slope per GPa, is rough.", "The slopes leave out spin–orbit coupling, which can change them.", "The remaining notes are on the crystal's structure and ground state.", "The gap in r²SCAN+rVV10 is typically 20 to 30% too narrow, by our tests."], "values": {"gap_slope_with_pressure_meV_per_GPa": -90.3, "gap_slope_with_log_volume_eV": 2.38, "least_direct_gap_slope_with_log_volume_eV": 3.64, "hydrostatic_bulk_modulus_GPa": 26.4}, "structure": {"cell": {"a": 5.548, "b": 12.503, "c": 4.148, "beta": 128.42}, "sites": [["Sb", "4b", 0, 0.1573, 0], ["C", "2a", 0.4412, 0, 0.759], ["O", "2a", 0.7044, 0, 0.0999], ["O", "4b", 0.3082, 0.0911, 0.5891], ["O", "4b", 0.3671, 0.2503, 0.2397]], "relaxed_in": "r²SCAN+rVV10", "starting_structure": "a calculated one from the Alexandria database"}, "ground_state": {"method": "r²SCAN+rVV10", "program": "dft", "energy_above_hull_meV_per_atom": 57, "band_gap_eV": 2.81, "band_gap_with_spin_orbit_eV": 2.79, "magnetic_order": "none"}, "notes_on_the_results": {"notes": ["With 2% less and more volume (steps of 0.02 in ln V), and the shape and atoms relaxed, the pressure changes by +0.57 and −0.48 GPa, which is a bulk modulus of 26.4 GPa. Each 1% of volume changes a by 0.16%, b by 0.08% and c by 0.74%, and the angles too.", "The r²SCAN+rVV10 gap changes by −49 meV when squeezed and by +46 meV when stretched, so dE/d ln V is 2.38 eV and dE/dP is −90.3 meV per GPa.", "The least direct gap changes by −76 meV when squeezed and by +70 meV when stretched, so its dE/d ln V is 3.64 eV and its dE/dP is −138.1 meV per GPa."]}, "run_times": {"this_property": ["r²SCAN+rVV10 relaxation in a fixed cell, 7 runs (8 atoms, 320 k-points): from 7 s (1 step) to 54 s (6 steps) on 16 vCPUs, summing to 2.5 min.", "r²SCAN+rVV10 single point with band energies, 3 runs (8 atoms, 90 k-points, bands at 100 k-points): 15 to 22 s each on 4 vCPUs, summing to 58 s.", "Together these used 43 vCPU-minutes."]}}